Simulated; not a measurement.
{"formula": "YIrSi2", "space_group": "Cmcm", "property": "plasma frequency and Fermi velocity", "method": {"name": "r²SCAN", "program": "The DFT code and BoltzTraP2 26.3.1", "known_error": "In our tests on 28 metals, its plasma frequencies missed the measured ones by 13% in the median and were mostly too high, most of all in the magnets Fe and FeSn, at 1.7 and 2.6 times the measured."}, "notes": ["BoltzTraP2 interpolated the bands from 265 irreducible k-points. The sums over the Fermi surface are at 300 K, without spin–orbit coupling. The plasma frequency is Drude's, unscreened. All electrons are taken to have one mean free path λ, which isn't calculated. Correlations that make electrons heavier are left out."], "caution": "The crystal's structure or ground state is in some doubt; see the notes after the results.", "structure": {"cell": {"a": 4.118, "b": 16.686, "c": 4.166}, "sites": [["Y", "4c", 0, 0.1053, 0.25], ["Ir", "4c", 0, 0.3237, 0.25], ["Si", "4c", 0, 0.463, 0.25], ["Si", "4c", 0, 0.7488, 0.25]], "relaxed_in": "r²SCAN", "starting_structure": "a calculated one from the Alexandria database"}, "values": {"plasma_frequency_eV": 5.1, "rms_fermi_velocity_1e5_m_per_s": 6.62, "resistivity_times_mean_free_path_1e-16_ohm_m2": 13.5, "lowest_plasma_frequency_eV": 2.74, "highest_plasma_frequency_eV": 6.21, "resistivity_times_mean_free_path_along_best_axis_1e-16_ohm_m2": 9.36, "resistivity_times_mean_free_path_along_worst_axis_1e-16_ohm_m2": 40.6}, "ground_state": {"method": "r²SCAN", "program": "dft", "energy_above_hull_meV_per_atom": 25, "magnetic_order": "none"}, "notes_on_the_results": {"notes": ["The plasma frequency is 6.21 eV along c, 5.66 along a and 2.74 along b, with a root mean square of 5.10. On their own k-mesh, these sums have 0.41 states per eV and atom at the Fermi level.", "The resistivity times λ is 9.36 × 10⁻¹⁶ Ω m² along c, 10.9 along a and 40.6 along b, with a harmonic mean of 13.5.", "The remaining notes are on the crystal's structure and ground state.", "Another structure of this formula, one built by analogy with a form of YIrGe₂, in space group Immm, lies 8 meV per atom below the crystal."]}, "run_times": {"this_property": ["r²SCAN single point with band energies (8 atoms, 320 k-points, bands at 112 k-points): 14 s on 4 vCPUs (Intel Xeon).", "r²SCAN single point with band energies, 2 runs (8 atoms, 320 k-points): 5 s (bands at 320 k-points) and 6 s (bands at 265 k-points) on 16 vCPUs (AMD EPYC).", "BoltzTraP2, band interpolation and Boltzmann transport, 2 runs (8 atoms, 5 bands): 6 s (112 irreducible k-points) and 6 s (265 irreducible k-points) on 4 vCPUs (AMD EPYC).", "Together these used 4.7 vCPU-minutes."]}}